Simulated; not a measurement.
{"formula": "Cu2MnTe2", "space_group": "F-43m", "property": "orbital make-up of the electronic states", "method": {"name": "r²SCAN, with Löwdin's projections of the states", "program": "our DFT code", "known_error": "In our tests on 61 crystals, our DFT code and VASP agreed within 0.05 eV on a centre and 1 point on a share nine times in ten, but another choice of orbitals often changes a share by 10 to 60% of itself, and typically moves a centre by 0.1 eV, or by 0.3 for an early metal's d and 0.7 for a metal's p."}, "notes": ["Our DFT code projects the states on free atoms' orbitals, made orthogonal by Löwdin's method, and our own script averages over energy, so counts and shares are approximate.", "A shell's centre is the mean energy of the middle 80% of its filled states, over all its element's atoms, and its marks are the means around their 10% and 90% points. Its count includes its share of the bonds, so a formally empty shell has one too.", "Energies are from the valence-band top, and states are counted down to −12 eV, or −17 for Te 5s and Te 5p. A shell may have gaps between its marks, so its centre is a mean and needn't be a level. Weight in a distant band can pull a mark far out, and the centre too.", "The shares of the highest filled and the lowest empty state are means over any states that are degenerate with them. Those within 0.3 eV can differ, since a flatter band nearby can outweigh that state.", "The rest of the states lies in shells that aren't named, such as most elements' outer s, or in no orbital, as between the atoms. Most metals' empty p shells aren't projected on, so their neighbours' counts and shares take in part of that weight.", "These states are calculated without spin–orbit coupling, which would split Te 5p.", "The remaining notes are on the crystal's structure and ground state.", "With spin–orbit coupling a gap in r²SCAN is usually too narrow, so it needn't be nearer the real one than the gap without.", "r²SCAN can choose the wrong magnetic order, or give one to a crystal that really has none."], "caution": "The crystal's structure or ground state is in some doubt; see the notes after the results.", "values": {"filled_shells": {"Cu 3d": {"electrons_per_atom": 9.8, "centre_eV": -3.04, "lower_mark_eV": -4.4, "upper_mark_eV": -1.8}, "Mn 3d": {"electrons_per_atom": 5.4, "centre_eV": -3.8, "lower_mark_eV": -5.0, "upper_mark_eV": -2.0}, "Te 5s": {"electrons_per_atom": 1.8, "centre_eV": -12.19, "lower_mark_eV": -12.8, "upper_mark_eV": -8.3}, "Te 5p": {"electrons_per_atom": 4.8, "centre_eV": -3.78, "lower_mark_eV": -6.1, "upper_mark_eV": -1.0}}, "shares_within_0.3_eV_of_the_valence_band_top_percent": {"Te 5p": 60, "Cu 3d": 27, "Mn 3d": 7, "Te 5s": 1, "the rest": 5}, "shares_within_0.3_eV_of_the_conduction_band_bottom_percent": {"Mn 3d": 63, "Te 5p": 9, "Cu 3d": 6, "Te 5s": 1, "the rest": 21}, "shares_of_the_highest_filled_state_percent": {"Te 5p": 65, "Cu 3d": 28, "Mn 3d": 2, "the rest": 6}, "shares_of_the_lowest_empty_state_percent": {"Mn 3d": 52, "Te 5p": 6, "Cu 3d": 6, "Te 5s": 5, "the rest": 31}}, "structure": {"cell": {"a": 12.035}, "sites": [["Cu", "4a", 0, 0, 0], ["Cu", "4c", 0.25, 0.25, 0.25], ["Cu", "24f", 0.2484, 0, 0], ["Mn", "16e", 0.6259, 0.6259, 0.6259], ["Te", "16e", 0.3729, 0.3729, 0.3729], ["Te", "16e", 0.8711, 0.8711, 0.8711]], "relaxed_in": "r²SCAN", "starting_structure": "a calculated one from the Materials Project"}, "ground_state": {"method": "r²SCAN", "program": "our DFT code", "energy_above_hull_meV_per_atom": 39, "magnetic_order": "antiferromagnetic"}, "notes_on_the_results": {"notes": ["The remaining notes are on the crystal's structure and ground state.", "In its magnetic order, a distortion strains the crystal by up to 0.3% and shifts atoms by up to 0.01 Å, which is averaged out in the structure that is given.", "The ground state's band edges weren't searched for again with spin–orbit coupling, so its gap with that may be too wide.", "Without a U, the gap in r²SCAN of a compound with moments on an open d shell can be several times too narrow."]}, "run_times": {"this_property": ["Our DFT code, r²SCAN single point with density of states (40 atoms, 48 k-points, 245-point k-mesh for the density of states, spin-polarised): 11 min on 16 vCPUs (AMD EPYC)."]}}